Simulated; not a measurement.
{"formula": "ScZrZn", "space_group": "I4mm", "property": "relaxed structure and formation energy", "method": {"name": "r²SCAN", "program": "dft", "known_error": "On alloys and other crystals with few anions or none in our tests, it missed measured formation enthalpies by 0.05 eV per atom and volumes by 1.5% on average. Its competing phases and elements may have used any of our builds. Put on one zero, their energies agreed within 0.13 meV per atom in nine of ten, but about one magnetic run in fifty ended in another state."}, "notes": ["A learned potential took the relaxation's first steps, and DFT finished it. No distortion of lower symmetry was looked for, except any that an order of spins or orbitals brings, so the crystal may be unstable against one.", "The hull is built from a list of measured and predicted phases of these elements, in the same method. Most of those were relaxed by a learned potential and then loosely by DFT, which in a few left the potential's cell as it was.", "In our tests the cohesive energies of 22 transition metals missed by 0.4 eV per atom on average, and a compound carries its elements' errors in proportion.", "The states at the Fermi level are averaged over about 0.1 eV.", "The formation energy is relative to hcp Sc (ferromagnetic in r²SCAN, unlike the real metal; the moments lower that metal by about 40 meV per Sc atom), ω-Zr (lower in r²SCAN than its usual form) and hcp Zn.", "Our list of phases has no other structure of this formula, so none was compared."], "values": {"formation_energy_eV_per_atom": -0.223, "energy_above_hull_meV_per_atom": 49, "cohesive_energy_eV_per_atom": 3.95, "band_gap_eV": 0.0, "states_at_fermi_level_per_eV_per_atom": 1.13, "unenhanced_sommerfeld_coefficient_mJ_per_K2_per_mol_of_atoms": 2.65, "density_g_per_cm3": 5.49, "volume_Å3_per_atom": 20.33, "magnetic_order": "none", "dimensions_of_bonding": 3, "is_polar": true, "nearest_neighbours_Å": {"Sc–Zn": 2.92, "Zr–Zn": 2.93}, "neighbours": {"Sc": "4 Zn at 2.92 Å, 5 Zr (4 at 3.17 and 1 at 3.70 Å) and 4 Sc at 3.21 Å", "Zr": "4 Zn at 2.93 Å, 5 Sc (4 at 3.17 and 1 at 3.70 Å) and 4 Zr at 3.21 Å", "Zn": "4 Sc at 2.92 Å, 4 Zr at 2.93 Å and 4 Zn at 3.21 Å [cuboctahedron]"}, "lowest_mixture_of_other_formulas": [{"formula": "ScZn", "space_group": "Pm-3m", "share_of_atoms": 0.593, "formation_energy_eV_per_atom": -0.407, "structure_is_from": "the Materials Project"}, {"formula": "ScZr8", "space_group": "P6/mmm", "share_of_atoms": 0.333, "formation_energy_eV_per_atom": -0.02, "structure_is_by_analogy": true}, {"formula": "ZrZn", "space_group": "Pm-3m", "share_of_atoms": 0.074, "formation_energy_eV_per_atom": -0.322, "structure_is_from": "the Materials Project"}], "energy_above_that_mixture_meV_per_atom": 49}, "structure": {"cell": {"a": 3.21, "c": 11.834}, "sites": [["Sc", "2a", 0, 0, 0], ["Zr", "2a", 0, 0, 0.3124], ["Zn", "2a", 0, 0, 0.6553]], "relaxed_in": "r²SCAN", "before_relaxation": {"source": "a calculated one from the Alexandria database", "space_group": "I4mm", "cell": {"a": 3.208, "c": 11.918}, "sites": [["Sc", "2a", 0, 0, 0], ["Zr", "2a", 0, 0, 0.3151], ["Zn", "2a", 0, 0, 0.6567]]}}, "notes_on_the_results": {"notes": ["Weak moments appear on a coarse mesh of k-points, but not on the finest."]}, "run_times": {"relaxation_and_ground_state": ["The learned potential PET-MAD, first guess at the structure, which DFT may not use (3 atoms): 12 s on 4 vCPUs (AMD EPYC).", "r²SCAN single point, 14 runs: from 5 s (3 atoms, 512 k-points, light settings) to 30 s (6 atoms, 256 k-points, spin-polarised, light settings) on 4 vCPUs, summing to 3.3 min.", "r²SCAN relaxation, 2 runs (3 atoms, 576 k-points, spin-polarised, 6 steps): 16 to 53 s each on 4 vCPUs.", "r²SCAN relaxation, 2 runs (3 atoms, 3,456 k-points, spin-polarised, 5 steps): 30 to 43 s each on 16 vCPUs (Intel Xeon).", "r²SCAN single point with band energies (3 atoms, 800 k-points, bands at 278 k-points): 29 s on 4 vCPUs (Intel Xeon).", "Together these used 40 vCPU-minutes."]}}